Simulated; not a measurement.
{"formula": "AgTeSe", "space_group": "R3m", "property": "orbital make-up of the electronic states", "method": {"name": "r²SCAN+rVV10, with Löwdin's projections of the states", "program": "our DFT code", "known_error": "In our tests on 61 crystals, our DFT code and VASP agreed within 0.05 eV on a centre and 1 point on a share nine times in ten, but another choice of orbitals often changes a share by 10 to 60% of itself, and typically moves a centre by 0.1 eV, or by 0.3 for an early metal's d and 0.7 for a metal's p."}, "notes": ["Our DFT code projects the states on free atoms' orbitals, made orthogonal by Löwdin's method, and our own script averages over energy, so counts and shares are approximate.", "A shell's centre is the mean energy of the middle 80% of its filled states, over all its element's atoms, and its marks are the means around their 10% and 90% points. Its count includes its share of the bonds, so a formally empty shell has one too.", "Energies are from the Fermi level, and states are counted down to −12 eV, or −17 for Te 5s, Te 5p and Se 4p. A shell may have gaps between its marks, so its centre is a mean and needn't be a level. Weight in a distant band can pull a mark far out, and the centre too.", "Densities of states are of both spins, and are converged to about 5%, except beside narrow peaks and in dips. Those at the Fermi level are averaged over about 0.1 eV, so beside a steep edge they take in its tail.", "The rest of the states lies in shells that aren't named, such as most elements' outer s, or in no orbital, as between the atoms. Most metals' empty p shells aren't projected on, so their neighbours' counts and shares take in part of that weight.", "These states are calculated without spin–orbit coupling, which would split Se 4p and Te 5p."], "structure": {"cell": {"a": 4.213, "c": 15.979}, "sites": [["Ag", "3a", 0, 0, 0], ["Te", "3a", 0, 0, 0.4301], ["Se", "3a", 0, 0, 0.5871]], "relaxed_in": "r²SCAN+rVV10", "starting_structure": "a calculated one from the Alexandria database"}, "values": {"filled_shells": {"Ag 4d": {"electrons_per_atom": 9.8, "centre_eV": -4.52, "lower_mark_eV": -5.4, "upper_mark_eV": -3.0}, "Te 5s": {"electrons_per_atom": 1.9, "centre_eV": -11.47, "lower_mark_eV": -14.2, "upper_mark_eV": -7.0}, "Te 5p": {"electrons_per_atom": 4.1, "centre_eV": -3.16, "lower_mark_eV": -6.2, "upper_mark_eV": -0.6}, "Se 4p": {"electrons_per_atom": 4.5, "centre_eV": -3.44, "lower_mark_eV": -6.2, "upper_mark_eV": -1.1}}, "states_at_the_fermi_level_per_eV_per_atom": 0.45, "mean_states_per_eV_per_atom_in_ranges_from_the_fermi_level": {"−1.5 to 0 eV": 0.47, "−0.3 to 0 eV": 0.43, "0 to 0.3 eV": 0.44, "0 to 1.5 eV": 0.32}, "shares_at_the_fermi_level_percent": {"Te 5p": 54, "Se 4p": 30, "Ag 4d": 11, "Te 5s": 1, "the rest": 4}, "states_at_the_fermi_level_per_eV_per_atom_of_its_element": {"Ag 4d": 0.15, "Te 5s": 0.011, "Te 5p": 0.74, "Se 4p": 0.41}}, "ground_state": {"method": "r²SCAN+rVV10", "program": "our DFT code", "energy_above_hull_meV_per_atom": 47, "magnetic_order": "none"}, "notes_on_the_results": {"notes": ["Within 1.5 eV of the Fermi level the density of states, per eV and atom and averaged over about 0.1 eV, is highest (0.70) at the lower end of that range. Within 1.5 eV of the Fermi level it is lowest (0.17) at +1.05 eV."]}, "run_times": {"this_property": ["Our DFT code, r²SCAN+rVV10 single point with density of states (3 atoms, 10×10×10 k-mesh, 18×18×18 k-mesh for the density of states): 16 s on 16 vCPUs (AMD EPYC)."]}}